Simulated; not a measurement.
{"capacitor": "A film of wurtzite Al₀.₆₇Sc₀.₃₃N (0001), 8 cation planes thick, at the polar bulk's lattice, on Pt(111) and under Pd(111)", "model": "It's a periodic stack at 0 K, which starts as one domain with abrupt, coherent interfaces, though the search may move their outermost anions. The two electrodes' slabs touch across the cell's boundary, which shorts the capacitor. The cell's area is 27.6 Å², each plane has 3 of the film's cations, and the electrodes are strained onto it. The alloy is one ordered arrangement, with the same composition in every layer, and its rarer cations in zigzag chains of neighbours across the film, so its gap can differ from a random alloy's. Unless a change is named, the film starts stoichiometric, in whole bilayers. Polarisation is counted from the flat, layered form's, so it points to the metal-polar face.", "method": "Plane-wave PAW DFT in VASP 6.6.1 at 520 eV, with 6 irreducible k-points, Gaussian smearing of 0.15 eV and no spin. For each face the learned potential PET-MAD proposed structures, from a basin-hopping search of the registry and the outermost atoms' places, at one orientation of the electrode. Where it found several low ones, they were ranked by three DFT steps each, in a film of 6 cation planes whose middle was held as in the bulk. PET-MAD alone chose the two electrodes' registry on each other. The whole stack's atoms and its third cell vector were then relaxed in r²SCAN+rVV10, with PET-MAD proposing the steps. Every other method is a single point on that structure. A barrier is the distance from the Fermi level to the film's band edge, extrapolated to its outermost cations along the straight line of the electrostatic potential at its middle's atoms, whose slope is the field. In a polar (001) fluorite that line is fitted with a tail from each face, which falls to 31% a plane, so its field is the one that the middle would have without the faces' distortions. r²SCAN+rVV10's edges are those of a crystal that repeats the film's middle, on a Γ-centred mesh and without spin–orbit coupling. Each other method's edges are those, moved by its difference from r²SCAN+rVV10 in the bulk. r²SCAN+rVV10, PBEsol, LDA and RPBE, whose gaps are too small, are each self-consistent in the whole stack, as is TASK, whose gap is wider. The values with HSE06's edges keep r²SCAN+rVV10's potential and Fermi level in the stack. The polarisation is the Berry phase of the crystal that repeats the middle, and the displacement field adds the electrons' response to the film's field, by PBEsol's optical permittivity. A layer's offset is null where it lacks a fifth or more of the bulk's anions. A contact is a pair within 1.2 times the sum of its covalent radii, and isn't a bond where anions lie between two metals.", "known_errors": "These ideal interfaces miss our marks against measured ones, which are rough, oxidised and full of defects. Our 52 barriers with HSE06's edges are a mean of 0.6 eV (28%) off, counting three that we couldn't calculate as wholly wrong, and their changes between electrodes 0.47 eV (94%), with 71% of signs right. In GaN the Fermi level always came out too near the valence band, by up to 1.2 eV. In our own tests, HSE06 in the whole stack differed from its edges alone by a mean of 0.15 eV, and by up to 0.7 (25%). An electrode twice as thick moved two stacks' barriers by up to 0.07 eV (3%), and Quantum ESPRESSO matched VASP's PBEsol barriers to a mean of 0.01 eV (under 1%). The barriers' changes on switching also miss our mark. Eight are a mean of 0.7 eV (130%) from measured ones, which is worse than guessing no change. SrRuO₃'s screening length on BaTiO₃ is 2.1 and 3.4 times two measured ones. An electrode twice as thick moved two stacks' changes by 0.05 eV (14 and 10%). The four built-in voltages that we checked against measurements were a mean of 1.3 V (about 190%) off, and two had the wrong sign. These energies have no measured values to be checked against. Faces of nearly the same energy can have very different barriers, and the search can miss a lower one. Between HfO₂, Hf₀.₅Zr₀.₅O₂ and ZrO₂ on one electrode, beyond the usual shift between those films, 30% of the barriers differed by over 0.25 eV (14% of their mean), and the worst by 2.5 eV, which can reverse the change on switching. So such a difference may come from the face that was found, and not from the film or electrode.", "numerical_checks": {"polarised_upwards": "The relaxation took 5 DFT points, and left a largest force of 0.015 eV/Å. A single point with spin ended with moments of up to 0.42 µB, on Pd, and an energy 0.162 eV a cell lower. A finer k-mesh moves PBEsol's barriers by up to 0.008 eV (0.3% of its gap), and the voltage across the film from -0.004 to -0.006 V. Spin moves r²SCAN+rVV10's barriers by up to 0.018 eV (0.5% of its gap), and the voltage across the film from -0.021 to -0.044 V (by 112%).", "polarised_downwards": "The relaxation took 3 DFT points, and left a largest force of 0.019 eV/Å. A single point with spin ended with moments of up to 0.38 µB, on Pd, and an energy 0.134 eV a cell lower. A finer k-mesh moves PBEsol's barriers by up to 0.006 eV (0.2% of its gap), and the voltage across the film from -0.097 to -0.087 V (by 11%). Spin moves r²SCAN+rVV10's barriers by up to 0.004 eV (0.1% of its gap), and the voltage across the film from -0.105 to -0.110 V (by 5%)."}, "the_film's_bulk": {"lattice": "stress-free", "atoms_in_its_cell": 12, "that_cell's_r²SCAN+rVV10_edges_A": [5.636, 5.657, 4.96], "angles_deg": [90.0, 90.0, 119.9], "gaps_eV": {"r²SCAN+rVV10": 3.28, "PBEsol": 2.8, "LDA": 2.75, "RPBE": 2.94, "TASK": 3.93, "HSE06": 4.2}, "the_polar_phase's_r²SCAN+rVV10_polarisation_across_the_film_uC_per_cm2": 106.3, "its_PBEsol_optical_permittivity": 5.7}, "the_bottom_electrode": {"crystal": "fcc Pt", "face": "Pt(111)", "r²SCAN+rVV10_bulk_a_b_c_A": [3.935, 3.935, 3.935], "principal_strains_to_fit_the_film_percent": [1.8, 1.3], "atomic_planes": 5, "atoms_in_its_first_plane": {"Pt": 4}}, "the_top_electrode": {"crystal": "fcc Pd", "face": "Pd(111)", "r²SCAN+rVV10_bulk_a_b_c_A": [3.899, 3.899, 3.899], "principal_strains_to_fit_the_film_percent": [2.7, 2.2], "atomic_planes": 5, "atoms_in_its_first_plane": {"Pd": 4}}, "on_switching": {"about": "Each polarity has its own lowest interfaces, so these include any change in their bonding or registry, which a real electrode may not follow. The effective screening length is ε₀ times the barrier's change over the displacement field's, and is negative where that bonding outweighs the imperfect screening.", "the_bottom_electrode": {"electron_barrier_with_the_polarisation_pointing_away_less_towards_it_eV": {"r²SCAN+rVV10": -0.34, "PBEsol": -0.31, "LDA": -0.29, "RPBE": -0.31, "TASK": -0.36, "the_methods_agree_in_sign": "yes", "PBEsol_on_a_finer_k-mesh": -0.31, "r²SCAN+rVV10_with_spin": -0.33}, "r²SCAN+rVV10_effective_screening_length_A": -0.014}, "the_top_electrode": {"electron_barrier_with_the_polarisation_pointing_away_less_towards_it_eV": {"r²SCAN+rVV10": 0.25, "PBEsol": 0.22, "LDA": 0.23, "RPBE": 0.23, "TASK": 0.3, "the_methods_agree_in_sign": "yes", "PBEsol_on_a_finer_k-mesh": 0.23, "r²SCAN+rVV10_with_spin": 0.27}, "r²SCAN+rVV10_effective_screening_length_A": 0.011}, "built-in_voltage_as_the_top's_electron_barrier_less_the_bottom's_interpolated_to_no_displacement_field_V": {"r²SCAN+rVV10": -0.06, "PBEsol": -0.05, "LDA": -0.03, "RPBE": -0.05, "TASK": -0.08, "the_methods_agree_in_sign": "too close to tell"}, "mean_of_the_two_electron_barriers_upwards_less_downwards_eV": {"r²SCAN+rVV10": -0.29, "PBEsol": -0.27, "LDA": -0.26, "RPBE": -0.27, "TASK": -0.33, "the_methods_agree_in_sign": "yes"}, "energy_polarised_upwards_less_downwards_J_per_m2": {"r²SCAN+rVV10": 0.17, "PBEsol": 0.1, "LDA": 0.07, "RPBE": 0.19, "the_methods_agree_in_sign": "yes", "PBEsol_on_a_finer_k-mesh": 0.11, "r²SCAN+rVV10_with_spin": 0.15}, "r²SCAN+rVV10_voltage_on_the_top_electrode_that_would_make_both_equally_stable_to_first_order_V": -0.08}, "polarised_upwards": {"outcome": "It stays polar, with 100% of the bulk's polarisation across its middle.", "between_the_outermost_cation_planes_A": 17.42, "barriers_at_the_bottom_and_top_eV": {"HSE06's edges on r²SCAN+rVV10's line-up": {"for_electrons": [2.16, 2.14], "for_holes": [2.03, 2.05]}, "r²SCAN+rVV10": {"for_electrons": [1.82, 1.8], "for_holes": [1.45, 1.47]}, "PBEsol": {"for_electrons": [1.51, 1.5], "for_holes": [1.27, 1.28]}, "LDA": {"for_electrons": [1.47, 1.47], "for_holes": [1.27, 1.27]}, "RPBE": {"for_electrons": [1.6, 1.6], "for_holes": [1.32, 1.33]}, "TASK": {"for_electrons": [2.3, 2.25], "for_holes": [1.61, 1.66]}, "PBEsol_on_a_finer_k-mesh": {"for_electrons": [1.5, 1.5], "for_holes": [1.28, 1.29]}, "r²SCAN+rVV10_with_spin": {"for_electrons": [1.82, 1.78], "for_holes": [1.45, 1.49]}}, "upward_field_in_the_film_MV_per_cm": {"r²SCAN+rVV10": -0.1, "PBEsol": 0.0, "LDA": 0.0, "RPBE": 0.0, "TASK": -0.3}, "r²SCAN+rVV10_in_the_middle": {"upward_polarisation_of_its_structure_at_no_field_uC_per_cm2": 105.8, "upward_displacement_field_uC_per_cm2": 105.7, "strain_across_the_film_percent": -0.2}, "r²SCAN+rVV10_cation_planes_from_the_bottom": {"height_A": [0.0, 2.51, 4.99, 7.46, 9.94, 12.41, 14.89, 17.42], "cations'_offset_above_their_layer's_anions_A": [0.43, 0.51, 0.5, 0.5, 0.5, 0.5, 0.5, 0.55], "that_offset_in_the_bulk_A": [0.5, 0.5, 0.5, 0.5, 0.5, 0.5, 0.5, 0.5], "states_at_the_Fermi_level_per_eV_and_cation": [0.02, 0.0029, 0.00036, 9.6e-05, 0.00033, 0.00087, 0.011, 0.018], "cations'_mean_Bader_charge_e": [2.23, 2.23, 2.23, 2.23, 2.23, 2.23, 2.23, 2.16]}, "r²SCAN+rVV10_interfaces": {"bottom": {"outermost_cations_to_the_electrode's_first_plane_A": 2.57, "that_plane's_buckling_A": 0.39, "outermost_non-metals'_heights_beyond_those_cations_A": {"N": [0.31, 0.49, 0.5]}, "contacts_from_the_film_to_the_electrode": [{"pair": "N–Pt", "per_nm2": 10.9, "shortest_and_mean_A": [2.09, 2.12]}, {"pair": "Sc–Pt", "per_nm2": 14.5, "shortest_and_mean_A": [2.66, 3.31]}, {"pair": "Al–Pt", "per_nm2": 21.7, "shortest_and_mean_A": [3.02, 3.05]}], "Bader_charge_of_the_electrode's_nearer_half_e_per_nm2": 0.47, "outermost_non-metals'_mean_Bader_charges_e": {"N": -1.82}, "search": "PET-MAD relaxed 192 structures, and DFT tried 4. In J/m² over the chosen one they had 0.00, 0.01, 0.24, 0.23 in r²SCAN+rVV10, roughly, and 0.00, 0.07, 0.19, 0.21 on PET-MAD."}, "top": {"outermost_cations_to_the_electrode's_first_plane_A": 2.28, "that_plane's_buckling_A": 0.29, "outermost_non-metals'_heights_beyond_those_cations_A": {"N": [-0.6, -0.6, -0.44]}, "contacts_from_the_film_to_the_electrode": [{"pair": "Al–Pd", "per_nm2": 14.5, "shortest_and_mean_A": [2.5, 2.65]}, {"pair": "Sc–Pd", "per_nm2": 14.5, "shortest_and_mean_A": [2.53, 3.09]}], "Bader_charge_of_the_electrode's_nearer_half_e_per_nm2": -4.92, "outermost_non-metals'_mean_Bader_charges_e": {"N": -2.17}, "search": "PET-MAD relaxed 192 structures, and DFT tried 2. In J/m² over the chosen one they had 0.00, 0.01 in r²SCAN+rVV10, roughly, and 0.00, 0.01 on PET-MAD."}}, "r²SCAN+rVV10_structure": {"formula": "N24Sc8Al16Pd20Pt20", "cell_A": [[5.636, 0.0, 0.0], [-2.818, 4.905, 0.0], [1.227, -2.505, 42.272]], "atoms_x_y_z_A": "Pt 2.78 3.30 -11.53; Pt -0.04 3.30 -11.53; Pt 1.36 0.85 -11.53; Pt 4.18 0.85 -11.53; Pt 4.19 2.48 -9.30; Pt 5.60 0.03 -9.30; Pt 2.78 0.03 -9.30; Pt 1.37 2.48 -9.30; Pt 1.38 4.12 -7.08; Pt 2.79 1.67 -7.08; Pt -0.04 1.68 -7.07; Pt -1.44 4.13 -7.07; Pt 2.84 3.26 -4.87; Pt 4.14 0.83 -4.87; Pt 1.40 0.91 -4.84; Pt -0.03 3.32 -4.79; Pt 5.59 0.02 -2.82; Pt 4.28 2.33 -2.51; Pt 1.47 2.60 -2.51; Pt -0.21 4.90 -2.43; N 4.56 1.86 -0.50; N 1.74 3.06 -0.49; N 2.10 0.01 -0.31; Sc 5.58 0.01 -0.16; Al 0.00 3.24 0.08; Al 2.82 1.68 0.08; N 0.07 3.13 1.96; N 2.89 1.79 1.96; N 5.48 0.01 2.08; Sc 1.92 0.01 2.46; Al -0.96 1.67 2.53; Al 1.86 3.24 2.53; N 4.61 1.78 4.42; N 1.79 3.14 4.42; N 2.01 0.01 4.62; Sc 5.56 0.01 4.95; Al 0.01 3.23 5.01; Al 2.83 1.69 5.01; N 2.91 1.79 6.89; N 0.09 3.13 6.90; N 5.49 0.01 7.11; Sc 1.95 0.01 7.40; Al -0.96 1.69 7.50; Al 1.86 3.23 7.50; N 4.60 1.79 9.37; N 1.79 3.13 9.37; N 2.02 0.01 9.57; Sc 5.57 0.01 9.87; Al 0.01 3.23 9.97; Al 2.83 1.69 9.97; N 0.09 3.13 11.85; N 2.91 1.79 11.85; N 5.49 0.01 12.05; Sc 1.94 0.01 12.34; Al -0.96 1.69 12.45; Al 1.86 3.23 12.45; N 4.61 1.79 14.33; N 1.79 3.13 14.33; N 2.03 0.01 14.50; Sc 5.57 0.01 14.82; Al 0.01 3.24 14.93; Al 2.83 1.68 14.93; N 0.08 3.13 16.81; N 2.90 1.78 16.81; N 5.46 0.01 16.98; Sc 1.92 0.00 17.41; Al -0.95 1.68 17.42; Al 1.87 3.24 17.42; Pd 5.45 0.04 19.53; Pd 4.03 2.50 19.71; Pd 1.23 2.47 19.72; Pd 2.68 0.04 19.82; Pd -0.21 1.62 21.92; Pd -1.62 4.12 21.94; Pd 1.25 4.09 21.96; Pd 2.62 1.67 21.98; Pd -0.20 3.27 24.13; Pd 1.19 0.83 24.15; Pd 4.02 0.81 24.16; Pd 2.62 3.28 24.16; Pd -0.22 4.90 26.34; Pd 1.19 2.45 26.35; Pd 2.60 4.90 26.35; Pd 4.01 2.44 26.35; Pd -0.23 1.62 28.53; Pd -1.63 4.07 28.53; Pd 2.59 1.62 28.54; Pd 1.19 4.07 28.54"}}, "polarised_downwards": {"outcome": "It stays polar, with 100% of the bulk's polarisation across its middle.", "between_the_outermost_cation_planes_A": 17.43, "barriers_at_the_bottom_and_top_eV": {"HSE06's edges on r²SCAN+rVV10's line-up": {"for_electrons": [2.49, 2.39], "for_holes": [1.72, 1.82]}, "r²SCAN+rVV10": {"for_electrons": [2.15, 2.05], "for_holes": [1.14, 1.25]}, "PBEsol": {"for_electrons": [1.82, 1.72], "for_holes": [0.99, 1.09]}, "LDA": {"for_electrons": [1.76, 1.7], "for_holes": [1.0, 1.07]}, "RPBE": {"for_electrons": [1.91, 1.83], "for_holes": [1.04, 1.13]}, "TASK": {"for_electrons": [2.66, 2.55], "for_holes": [1.28, 1.39]}, "PBEsol_on_a_finer_k-mesh": {"for_electrons": [1.81, 1.73], "for_holes": [1.0, 1.09]}, "r²SCAN+rVV10_with_spin": {"for_electrons": [2.16, 2.05], "for_holes": [1.14, 1.25]}}, "upward_field_in_the_film_MV_per_cm": {"r²SCAN+rVV10": -0.6, "PBEsol": -0.6, "LDA": -0.4, "RPBE": -0.5, "TASK": -0.7}, "r²SCAN+rVV10_in_the_middle": {"upward_polarisation_of_its_structure_at_no_field_uC_per_cm2": -106.6, "upward_displacement_field_uC_per_cm2": -106.9, "strain_across_the_film_percent": 0.0}, "r²SCAN+rVV10_cation_planes_from_the_bottom": {"height_A": [0.0, 2.53, 5.01, 7.49, 9.97, 12.45, 14.93, 17.43], "cations'_offset_above_their_layer's_anions_A": [-0.56, -0.51, -0.5, -0.5, -0.51, -0.51, -0.51, -0.44], "that_offset_in_the_bulk_A": [-0.5, -0.5, -0.5, -0.5, -0.5, -0.5, -0.5, -0.5], "states_at_the_Fermi_level_per_eV_and_cation": [0.018, 0.0099, 0.00067, 0.00029, 0.00013, 0.00052, 0.0046, 0.022], "cations'_mean_Bader_charge_e": [2.19, 2.23, 2.23, 2.23, 2.23, 2.23, 2.23, 2.22]}, "r²SCAN+rVV10_interfaces": {"bottom": {"outermost_cations_to_the_electrode's_first_plane_A": 2.41, "that_plane's_buckling_A": 0.1, "outermost_non-metals'_heights_beyond_those_cations_A": {"N": [-0.61, -0.61, -0.45]}, "contacts_from_the_film_to_the_electrode": [{"pair": "Al–Pt", "per_nm2": 10.9, "shortest_and_mean_A": [2.52, 2.71]}, {"pair": "Sc–Pt", "per_nm2": 14.5, "shortest_and_mean_A": [2.69, 3.14]}], "Bader_charge_of_the_electrode's_nearer_half_e_per_nm2": -5.28, "outermost_non-metals'_mean_Bader_charges_e": {"N": -2.18}, "search": "PET-MAD relaxed 192 structures, and DFT tried 4. In J/m² over the chosen one they had 0.00, 0.02, 0.01, 0.26 in r²SCAN+rVV10, roughly, and 0.00, 0.01, 0.03, 0.30 on PET-MAD."}, "top": {"outermost_cations_to_the_electrode's_first_plane_A": 2.54, "that_plane's_buckling_A": 0.37, "outermost_non-metals'_heights_beyond_those_cations_A": {"N": [0.28, 0.52, 0.52]}, "contacts_from_the_film_to_the_electrode": [{"pair": "N–Pd", "per_nm2": 10.9, "shortest_and_mean_A": [2.07, 2.11]}, {"pair": "Sc–Pd", "per_nm2": 14.5, "shortest_and_mean_A": [2.65, 3.34]}, {"pair": "Al–Pd", "per_nm2": 21.7, "shortest_and_mean_A": [2.97, 3.0]}], "Bader_charge_of_the_electrode's_nearer_half_e_per_nm2": 0.88, "outermost_non-metals'_mean_Bader_charges_e": {"N": -1.85}, "search": "PET-MAD relaxed 192 structures, and DFT tried 2. In J/m² over the chosen one they had 0.00, 0.11 in r²SCAN+rVV10, roughly, and 0.00, 0.11 on PET-MAD."}}, "r²SCAN+rVV10_structure": {"formula": "N24Sc8Al16Pt20Pd20", "cell_A": [[5.636, 0.0, 0.0], [-2.818, 4.905, 0.0], [3.022, 0.013, 42.372]], "atoms_x_y_z_A": "Pt -0.18 3.21 -11.38; Pt 2.64 3.21 -11.38; Pt 4.04 0.75 -11.37; Pt 1.23 0.76 -11.37; Pt 2.64 4.84 -9.15; Pt 4.05 2.39 -9.15; Pt 1.24 2.39 -9.15; Pt -0.17 4.85 -9.15; Pt -1.57 4.04 -6.95; Pt 1.25 4.02 -6.94; Pt -0.17 1.57 -6.94; Pt 2.67 1.58 -6.91; Pt 1.25 0.76 -4.72; Pt -0.15 3.20 -4.72; Pt 4.08 0.75 -4.70; Pt 2.67 3.22 -4.70; Pt -0.17 4.83 -2.48; Pt 1.24 2.37 -2.40; Pt 4.07 2.39 -2.39; Pt 2.66 4.82 -2.38; Sc 3.71 0.00 -0.01; Al 3.78 3.23 0.00; Al 0.96 1.67 0.01; N -2.65 4.90 0.45; N 2.74 1.77 0.61; N -0.07 3.13 0.61; Al 2.81 1.67 2.50; Al -0.01 3.23 2.50; Sc -2.76 4.90 2.60; N 3.61 0.00 2.93; N -1.79 3.12 3.09; N 1.03 1.78 3.09; Al 3.78 3.22 4.97; Al 0.96 1.68 4.97; Sc 3.69 0.00 5.09; N 0.15 0.00 5.38; N 2.73 1.79 5.58; N -0.09 3.12 5.58; Al 2.81 1.68 7.46; Al -0.01 3.22 7.46; Sc 0.08 0.00 7.55; N 3.62 0.00 7.86; N -1.78 3.12 8.06; N 1.04 1.78 8.06; Al 3.78 3.22 9.94; Al 0.96 1.68 9.94; Sc 3.70 0.00 10.03; N 0.15 0.00 10.34; N 2.74 1.78 10.54; N -0.08 3.12 10.54; Al 2.82 1.68 12.42; Al 0.00 3.23 12.42; Sc 0.08 0.00 12.50; N 3.63 0.00 12.83; N -1.78 3.13 13.02; N 1.04 1.78 13.02; Al -1.85 3.24 14.90; Al 0.97 1.68 14.90; Sc 3.71 0.00 15.00; N 0.16 0.00 15.34; N 2.75 1.79 15.49; N -0.07 3.12 15.49; Al 2.84 1.68 17.37; Al 0.02 3.24 17.37; Sc 0.07 0.00 17.54; N 3.59 0.00 17.71; N 1.07 1.82 17.94; N -1.74 3.09 17.95; Pd 3.05 0.01 19.83; Pd -1.41 2.57 19.92; Pd 1.40 2.35 19.92; Pd 0.09 0.00 20.19; Pd 2.88 1.61 22.15; Pd 1.46 4.02 22.19; Pd 0.02 1.67 22.22; Pd -1.28 4.10 22.22; Pd 2.88 3.25 24.39; Pd 1.46 0.81 24.40; Pd 0.05 3.26 24.40; Pd 4.27 0.80 24.40; Pd -1.37 2.43 26.60; Pd -2.78 4.88 26.60; Pd 0.04 4.88 26.60; Pd 1.45 2.42 26.60; Pd 0.03 1.60 28.79; Pd 2.84 1.59 28.79; Pd 1.43 4.05 28.79; Pd -1.38 4.05 28.79"}}, "run_times": ["r²SCAN+rVV10 relaxation of the film's bulk crystal in VASP (12 atoms): 1,844 s on 32 vCPUs (AMD EPYC).", "r²SCAN+rVV10, PBEsol, LDA, RPBE, TASK band edges of the film's bulk crystal in VASP (12 atoms): 82 s on 32 vCPUs (Intel Xeon).", "HSE06 band edges of the film's bulk crystal in VASP (12 atoms): 927 s on 32 vCPUs (AMD EPYC).", "r²SCAN+rVV10 Berry phases and PBEsol optical permittivity of the film's bulk crystal in VASP (12 atoms): 672 s on 32 vCPUs (AMD EPYC).", "r²SCAN+rVV10 relaxation of an electrode's bulk crystal in VASP, 2 runs (4 atoms): 240 to 309 s each on 16 vCPUs (AMD EPYC).", "search for an interface's structure with the learned potential PET-MAD, 4 runs (44 atoms): 231 to 352 s each on 32 vCPUs (AMD EPYC, Intel Xeon).", "first relaxation of a capacitor with the learned potential PET-MAD, 12 runs (56 to 88 atoms): 12 to 23 s each on 8 vCPUs (AMD EPYC, Intel Xeon).", "r²SCAN+rVV10 relaxation of a capacitor in VASP, with steps from PET-MAD, 12 runs (56 to 88 atoms): 666 to 3,079 s each on 32 vCPUs (AMD EPYC, Intel Xeon).", "search for the contact between two electrodes with the learned potential PET-MAD (40 atoms): 36 s on 32 vCPUs (Intel Xeon).", "r²SCAN+rVV10 single point of a capacitor in VASP, with Bader charges by critic2, 2 runs (88 atoms): 945 to 948 s each on 32 vCPUs (Intel Xeon).", "PBEsol, LDA, RPBE single points of a capacitor in VASP, 2 runs (88 atoms): 885 to 1,062 s each on 32 vCPUs (AMD EPYC).", "PBEsol single point of a capacitor in VASP, 2 runs (88 atoms): 820 to 1,058 s each on 32 vCPUs (AMD EPYC).", "r²SCAN+rVV10 single point of a capacitor with spin in VASP, 2 runs (88 atoms): 1,725 to 2,179 s each on 32 vCPUs (Intel Xeon).", "TASK single point of a capacitor in VASP, 2 runs (88 atoms): 871 to 1,193 s each on 32 vCPUs (AMD EPYC, Intel Xeon).", "r²SCAN+rVV10 band edges and Berry phase of a crystal that repeats the film's middle in VASP, 2 runs (12 atoms): 116 to 134 s each on 32 vCPUs (AMD EPYC)."]}